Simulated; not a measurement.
{"formula": "C13H10Cl2N2O", "space_group": "C2/c", "property": "relaxed structure and formation energy", "method": {"name": "r²SCAN+rVV10", "program": "dft", "known_error": "On molecular and organic crystals with hydrogen in our tests, none with a Hubbard U, it put 14 formation energies 0.1 eV per atom below their measured enthalpies, and made volumes 5% too small, on average. Its competing phases and elements may have used any of our builds. Put on one zero, their energies agreed within 0.13 meV per atom in nine of ten, but about one magnetic run in fifty ended in another state."}, "notes": ["The hull is built from a list of measured and predicted phases of these elements, in the same method. Most of those were relaxed by a learned potential and then loosely by DFT, which in a few left the potential's cell as it was.", "The formation energy leaves out zero-point energy, which matters with so much hydrogen, and in our tests those of compounds rich in N–H bonds lay 0.06 to 0.19 eV per atom below their measured enthalpies.", "The cohesive energy is relative to free atoms, and not to free molecules.", "An organic compound can lie far above the hull and still keep, since its bonds change only over high barriers.", "The groups are judged by their atoms' distances, and leave out bonds to metals.", "A label such as C1 counts that element's sites, in the structure's order.", "The formation energy is relative to graphite, H₂ molecules, O₂ molecules, N₂ molecules and Cl₂ molecules.", "Our list of phases has no other structure of this formula, so none was compared.", "In a crystal of molecules, the gap in r²SCAN+rVV10 was typically 35 to 45% narrower than by G₀W₀ in our tests."], "values": {"formation_energy_eV_per_atom": -0.138, "energy_above_hull_meV_per_atom": 278, "cohesive_energy_eV_per_atom": 5.09, "band_gap_eV": 3.55, "gap_is_direct": false, "least_direct_gap_eV": 3.66, "density_g_per_cm3": 1.59, "volume_Å3_per_atom": 10.52, "magnetic_order": "none", "covalent_groups_of_non_metals_per_formula_unit": {"C13H10Cl2N2O": 1}, "dimensions_of_bonding": 0, "is_polar": false, "nearest_neighbours_Å": {"H–N": 1.02, "C–H": 1.08, "C–O": 1.24, "C–C": 1.39, "C–Cl": 1.74}, "neighbours": {"C1": "1 O at 1.24 Å and 2 N at 1.37 Å", "C2, C4, C5 and C7": "1 H at 1.08 Å and 2 C at 1.39 Å (C–C–C 119 to 121°)", "C3": "2 C at 1.39 Å and 1 N at 1.41 Å", "C6": "2 C at 1.39 Å (121° apart) and 1 Cl at 1.74 Å", "H1": "1 N at 1.02 Å, facing 1 O at 1.93 Å (N–H···O 148°)", "H2, H3, H4 and H5": "1 C at 1.08 Å", "O": "1 C at 1.24 Å", "N": "1 H at 1.02 Å and 2 C at 1.37 and 1.41 Å (C–N–C 123°)", "Cl": "1 C at 1.74 Å"}, "lowest_mixture_of_other_formulas": [{"formula": "C", "share_of_atoms": 0.464}, {"formula": "NH4Cl", "space_group": "P-43m", "share_of_atoms": 0.429, "formation_energy_eV_per_atom": -0.706, "structure_is_from": "the Materials Project"}, {"formula": "H2O", "space_group": "R-3", "share_of_atoms": 0.107, "formation_energy_eV_per_atom": -1.067, "structure_is_from": "the Materials Project"}], "energy_above_that_mixture_meV_per_atom": 278}, "structure": {"cell": {"a": 27.009, "b": 4.58, "c": 9.563, "beta": 95.25}, "sites": [["C", "4e", 0, 0.137, 0.25], ["C", "8f", 0.069, 0.3207, 0.5035], ["C", "8f", 0.0765, 0.1024, 0.406], ["C", "8f", 0.1091, 0.4424, 0.584], ["C", "8f", 0.1246, 0.0014, 0.393], ["C", "8f", 0.1567, 0.3403, 0.5687], ["C", "8f", 0.1648, 0.1187, 0.4747], ["H", "8f", 0.0368, 0.2424, 0.8042], ["H", "8f", 0.0318, 0.3923, 0.5189], ["H", "8f", 0.1033, 0.3869, 0.1594], ["H", "8f", 0.1306, 0.17, 0.8185], ["H", "8f", 0.2021, 0.0401, 0.4641], ["O", "4e", 0, 0.4078, 0.25], ["N", "8f", 0.0362, 0.0238, 0.8234], ["Cl", "8f", 0.2067, 0.4905, 0.6715]], "relaxed_in": "r²SCAN+rVV10", "before_relaxation": {"source": "a measured one from the Crystallography Open Database", "space_group": "C2/c", "cell": {"a": 27.093, "b": 4.577, "c": 9.901, "beta": 96.39}, "sites": [["C", "4e", 0, 0.1399, 0.25], ["C", "8f", 0.0691, 0.315, 0.5024], ["C", "8f", 0.0769, 0.1073, 0.4041], ["C", "8f", 0.109, 0.4373, 0.5825], ["C", "8f", 0.125, 0.018, 0.389], ["C", "8f", 0.1567, 0.3455, 0.5656], ["C", "8f", 0.1651, 0.1357, 0.4704], ["H", "8f", 0.036, 0.208, 0.809], ["H", "8f", 0.0362, 0.373, 0.5146], ["H", "8f", 0.1037, 0.4177, 0.148], ["H", "8f", 0.1305, 0.1246, 0.8226], ["H", "8f", 0.1979, 0.0729, 0.4609], ["O", "4e", 0, 0.4101, 0.25], ["N", "8f", 0.0362, 0.0211, 0.822], ["Cl", "8f", 0.2067, 0.496, 0.6679]]}}, "measured": ["Measured at 100 K: a = 27.093 Å, b = 4.577 Å, c = 9.901 Å and β = 96.39° (Lo and Ng, Acta Crystallographica E, 2008; COD 2218262). The relaxed volume is 3.5% smaller. In the measured cell, the relaxed fractional coordinates put every atom but H within 0.09 Å of its measured place, and every H within 0.22 Å. A measured place of H is often rough, above all where it was found with X-rays, which hardly see H and put it too near the atom that it is bonded to."], "notes_on_the_results": {"notes": ["DFT reaches this structure both by itself and after a learned potential has taken the relaxation's first steps. No distortion of lower symmetry was looked for, except any that an order of spins or orbitals brings, so the crystal may be unstable against one.", "The strongest bonds, judged by their lengths, form separate C₁₃H₁₀ON₂Cl₂ groups, and the shortest contact between those is H–O at 1.93 Å. Between atoms other than H it is O–N at 2.85 Å.", "No moments survive from a start with parallel spins.", "The band gap is indirect, from the zone-boundary point k = (0.5, 0.5, −0.5) to Γ. The least direct gap lies at Γ. Here k is in the reciprocal axes of the conventional cell."]}, "run_times": {"relaxation_and_ground_state": ["The learned potential PET-MAD, first guess at the structure, which DFT may not use (56 atoms): 38 s on 4 vCPUs (AMD EPYC).", "r²SCAN+rVV10 single point, 2 runs (56 atoms, 25 k-points, spin-polarised): 14 to 15 s each on 16 vCPUs (AMD EPYC).", "r²SCAN+rVV10 relaxation, 4 runs (56 atoms): from 10 s (25 k-points, 2 steps) to 38 s (25 k-points, 14 steps) on 16 vCPUs (AMD EPYC), summing to 84 s.", "r²SCAN+rVV10 single point with band energies, 3 runs (56 atoms, 25 k-points): from 11 s (bands at 15 k-points) to 25 s (bands at 61 k-points) on 16 vCPUs (AMD EPYC), summing to 51 s.", "Together these used 46 vCPU-minutes."]}}